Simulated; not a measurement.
{"formula": "Ca5Pd3", "space_group": "I4/mcm", "property": "electric field gradients and quadrupole couplings", "method": {"name": "r²SCAN", "program": "our DFT code", "known_error": "In our tests on 74 crystals, 83 quadrupole couplings of various elements lay typically 10% from the measured ones, and within 25% four times in five, though small ones can be far off."}, "notes": ["The gradients are for atoms at rest. Vzz is the tensor's principal value of largest size. A coupling is the size of eQVzz/h, for the isotope's tabulated quadrupole moment Q (Stone, IAEA, INDC(NDS)-0833, 2021). A site's number counts its element's sites in the structure's order."], "caution": "Some of these results are doubtful; see the notes after them.", "values": {"sites": {"Ca1": {"Vzz_1e21_V_per_m2": 2.19, "asymmetry": 0.0, "Vzz_axis": "along c", "isotope": "43Ca", "quadrupole_coupling_size_MHz": 2.16, "highest_NQR_line_MHz": 0.464}, "Ca2": {"Vzz_1e21_V_per_m2": 0.36, "asymmetry": 0.6, "Vzz_axis": "at 13° to its shortest bond (to Pd)", "isotope": "43Ca", "quadrupole_coupling_size_MHz": 0.355, "highest_NQR_line_MHz": 0.073}, "Pd1": {"Vzz_1e21_V_per_m2": -2.17, "asymmetry": 0.0, "isotope": "105Pd", "quadrupole_coupling_size_MHz": 34.6, "highest_NQR_line_MHz": 10.4}, "Pd2": {"Vzz_1e21_V_per_m2": -7.36, "asymmetry": 0.25, "isotope": "105Pd", "quadrupole_coupling_size_MHz": 117, "highest_NQR_line_MHz": 34.8}}}, "structure": {"cell": {"a": 7.65, "c": 14.286}, "sites": [["Ca", "4c", 0, 0, 0], ["Ca", "16l", 0.1712, 0.6712, 0.1422], ["Pd", "4a", 0, 0, 0.25], ["Pd", "8h", 0.3744, 0.8744, 0]], "relaxed_in": "r²SCAN", "starting_structure": "a guess, made by putting other elements into another crystal's structure, and relaxing or resizing it with learned potentials"}, "ground_state": {"method": "r²SCAN", "program": "our DFT code", "energy_above_hull_meV_per_atom": 12, "magnetic_order": "none"}, "notes_on_the_results": {"notes": ["The gradient at Pd1 and Pd2 is what is left of large parts that cancel. In our repeats of gradients over 0.3 × 10²¹ V/m² that passed our other checks, our DFT code's and VASP's sizes differed by over a quarter at 3 of 36 sites of Pd and 12 of 55 of Pt.", "At Pd1 and Pd2, a coarser mesh of k-points may change the gradient by up to a quarter, or by 0.04 × 10²¹ V/m² where it is small.", "The remaining notes are on the crystal's structure and ground state.", "Learned potentials relaxed some other structures of this formula and put them higher, and DFT didn't calculate them, so one may still be lower."]}, "run_times": {"this_property": ["Our DFT code, r²SCAN single point with electric field gradients, 2 runs (16 atoms): 13 s (432 k-points) and 24 s (245 k-points) on 16 vCPUs."]}}